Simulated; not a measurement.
{"formula": "CaNi7O12", "space_group": "Im-3", "property": "band gap", "method": {"name": "HSE06, without phonons or spin–orbit coupling", "program": "dft", "known_error": "In our tests HSE06 and r²SCAN disagreed on which magnets are half-metals, as on Co₂MnSi and Co₂FeSi, and we have no test of one spin's gap against measurement."}, "notes": ["HSE06 exaggerates a metal's splitting of the spins, and can make a half-metal of one that really has no such gap, or no moments.", "The calculation keeps the crystal's symmetry, so it could miss a gap that needs orbitals or charges to order, or atoms to pair.", "The remaining notes are on the crystal's structure and ground state.", "r²SCAN+U can choose the wrong magnetic order, or give one to a crystal that really has none."], "caution": "The crystal's structure or ground state is in some doubt; see the notes after the results.", "structure": {"cell": {"a": 7.161}, "sites": [["Ca", "2a", 0, 0, 0], ["Ni", "6b", 0, 0.5, 0.5], ["Ni", "8c", 0.25, 0.25, 0.25], ["O", "24g", 0, 0.1789, 0.3116]], "relaxed_in": "r²SCAN+U (U = 2.4 eV on Ni)", "starting_structure": "a calculated one from the Open Quantum Materials Database"}, "values": {"band_gap_eV": 0.0, "gap_of_one_spin_eV": 3.07, "sizes_of_the_largest_moments_within_atomic_spheres_μB": {"Ni": 1.0, "O": 0.11}}, "ground_state": {"method": "r²SCAN+U", "program": "dft", "energy_above_hull_meV_per_atom": 72, "band_gap_eV": 0.0, "magnetic_order": "ferromagnetic"}, "notes_on_the_results": {"notes": ["It is a half-metal in HSE06: the minority spin has a gap of 3.07 eV, with the Fermi level about 1.2 eV above the gap's lower edge.", "In r²SCAN+U it is a half-metal too.", "The remaining notes are on the crystal's structure and ground state.", "The Ni ions lie on a symmetry axis and, by a rough count from the net moment, may have their d level partly filled, and no run started from a Jahn–Teller distortion that alternates from ion to ion. So r²SCAN+U could have missed a gap that needs such a distortion, or an order of the orbitals or charges.", "The crystal comes out as a metal with its U, which suits insulators: a U favours moments, and an order of charges or orbitals that would open a gap can be missed."]}, "run_times": {"this_property": ["HSE06 single point with band energies, 2 runs (20 atoms, 5×5×5 k-mesh, bands at 7 k-points, spin-polarised): 6.2 to 6.3 min each on 16 vCPUs (AMD EPYC).", "PBEsol+U single point, 6 runs (20 atoms, 3×3×3 k-mesh, spin-polarised): 6 to 13 s each on 4 vCPUs (AMD EPYC), summing to 63 s.", "PBEsol+U search for the lowest filling of the orbitals (20 atoms, 3×3×3 k-mesh, spin-polarised, light settings): 2.5 min on 4 vCPUs (AMD EPYC).", "Together these used 3.6 vCPU-hours."]}}